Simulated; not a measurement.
{"formula": "Mn2Co4Sn2C", "space_group": "I4/mmm", "property": "Mössbauer parameters", "of": {"nucleus": "119Sn"}, "method": {"name": "r²SCAN", "program": "dft", "known_error": "In our tests its isomer shifts missed 27 measured ones by 0.12 mm/s on average, and its splittings were typically a quarter off, and too large for tin(II)."}, "notes": ["The parameters are for atoms at rest. Velocities are for the γ ray of 23.87 keV. The splitting has the sign of eQVzz, for the excited level's tabulated quadrupole moment Q of −132 mb (Stone, IAEA, INDC(NDS)-0833, 2021).", "The hyperfine field rests on the calculated magnetic order, leaves out its orbital and dipolar parts, and isn't given as a value. At Sb in Pd₂MnSb it was 15% too large (Phys. Rev. C 13, OSTI 7362589).", "The isomer shift is against CaSnO₃ or SnO₂, from the density at the nucleus by a straight line that is fitted to the measured shifts of 27 sites. How well it ranks similar crystals hasn't been tested.", "Spin–orbit coupling is left out, which can move the gradients at and beside Sn. In our tests it moved some heavy elements' by next to nothing, and Bi's in Bi₂Se₃ by over half.", "The gradients are those of the magnetic state, whose order, uneven filling of the orbitals or slight distortion can give a site a gradient or an asymmetry that the structure's symmetry forbids.", "The remaining notes are on the crystal's structure and ground state.", "r²SCAN puts the magnetic metals Cr, Fe and Co too low in energy beside many of their compounds, so one that has been made can seem unstable, most of all where that element is among its competing phases.", "r²SCAN can give a metal moments that are too large, or that the real one lacks, and can choose the wrong order."], "caution": "The crystal's structure or ground state is in some doubt; see the notes after the results.", "values": {"sites": {"Sn": {"isomer_shift_mm_per_s": 1.37, "quadrupole_splitting_mm_per_s": -0.43, "Vzz_1e21_V_per_m2": 5.24, "asymmetry": 0, "Vzz_axis": "along c", "contact_hyperfine_field_T": null}}}, "structure": {"cell": {"a": 5.678, "c": 7.011}, "sites": [["Mn", "4e", 0, 0, 0.291], ["Co", "8h", 0.2388, 0.2388, 0], ["Sn", "4d", 0, 0.5, 0.25], ["C", "2a", 0, 0, 0]], "relaxed_in": "r²SCAN", "starting_structure": "a calculated one from the Alexandria database"}, "ground_state": {"method": "r²SCAN", "program": "dft", "energy_above_hull_meV_per_atom": 101, "magnetic_order": "antiferromagnetic", "kind_of_order_is_decided_in_this_method": false}, "notes_on_the_results": {"notes": ["At Sn the calculation gives a contact hyperfine field of zero.", "By Löwdin's projections, Sn's valence shell holds 1.43 s and 3.11 p electrons, of which the p orbital along the axis of Vzz holds 0.96 electrons, and the two across it 1.08 each on average. These counts move charge from anions to cations, so they compare only between sites with like neighbours, and to about 0.03 electron. In our tests an imbalance of under 0.2 electron followed the gradient poorly. In a few test crystals an s electron was worth about +3.6 mm/s of shift, and a p electron −0.4.", "The remaining notes are on the crystal's structure and ground state.", "The magnetic order is undecided, since the lowest states are too close to rank with confidence."]}, "run_times": {"this_property": ["r²SCAN single point with electric field gradients, 2 runs (18 atoms, spin-polarised): 34 s (360 k-points) and 89 s (864 k-points) on 16 vCPUs (AMD EPYC).", "r²SCAN single point (18 atoms, 360 k-points, spin-polarised): 54 s on 16 vCPUs (AMD EPYC).", "Together these used 47 vCPU-minutes."]}}